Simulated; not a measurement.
{"material": "amorphous SiO₂/largely crystalline HfO₂ with an oxide layer of Cs, at 3.6×10¹⁴ cations/cm²", "family": "thinner and thicker dipole layers between amorphous silica and largely crystalline hafnia", "design": {"dopant": "Cs", "codopant": null, "share": 50, "cations": 4}, "added_cations_1e14_per_cm2": {"Cs": 3.63}, "method": "Learned potentials made this structure. NEP89 quenched the two films, and PET-MAD relaxed them, and then, with every mass set to 25 u, melted the middle of the stack at 5000 K, held it at 3200 K for 4.5 ps, cooled it to 1400 K in 9 ps and then to 100 K, and relaxed it. r²SCAN at 500 eV (PAW, Γ point, dipole correction) then relaxed it for up to 12 steps, towards 0.12 eV/Å. Atoms tagged 0 stayed where the potentials put them, and those tagged 2 moved as one body. The undoped stacks' and crystalline oxides' values were calculated beforehand in the DFT code, with the same PAW files. A threshold shift is the vacuum step of a blank, which is the same stack with a layer of HfO₂, less this stack's. The blank's layer has as many cations as this one. What HSE06 adds to the blank is taken from a blank with eight. No cell was tested for whether bonds still join the silica to the hafnia.", "check_against_measurements": "At this dose the method failed its check. With La, Al and Y, mean shifts from the blank were 0.165 V off, where predicting no shift gives 0.166, though the three came out in the measured order. From the stack with no layer, which wasn't the check's zero, they were 0.05 V off. The measured values were interpolated or scaled from other doses, and the other elements and quantities are unchecked at this one. No measured shift was compared for Cs.", "limits": "There is no silicon channel, gate metal or fixed charge, and the layer was put at the interface by hand. The potentials have no explicit long-range electrostatics. PET-MAD's energies favour large dipoles more than r²SCAN's do, so it probably exaggerates differences between layers. The slab's free faces can set its gap. The melt's height is fixed by an assumed volume for each oxide, which the added thickness mostly repeats.", "note": "This is one small glass. Its step scatters from glass to glass by 0.6 to 1.2 V, depending on the layer, so only the mean of many is a prediction. A state's shares are as the DFT code divides it among the atoms, and another division would give other shares.", "zero_of_the_shifts": "The blank only adds HfO₂ to HfO₂, which should shift nothing, yet its vacuum step lies 0.21 ± 0.05 V from that of the stack with no layer, for an unknown cause. So the zero of these shifts is unsure by about that much, and those from the blank were mostly more negative than the measured ones.", "threshold_shift_of_all_cells_V": {"mean": -1.535, "standard_error": 0.116, "cells": 126, "mean_from_the_stack_with_no_layer": -1.317}, "r2SCAN": {"vacuum_step_hafnia_less_silica_eV": 1.07, "slab_gap_eV": 2.957, "highest_filled_state_shares": {"Si": 0.0, "O": 0.95, "Hf": 0.04, "Cs": 0.0}, "lowest_empty_state_shares": {"Si": 0.32, "O": 0.68, "Hf": 0.0, "Cs": 0.01}, "threshold_shift_V": -1.759, "largest_force_left_eV_per_angstrom": 0.138, "dopants": {"Cs": {"effective_coordination_number": 5.97, "oxygen_bond_angstrom": 3.174, "share_of_its_oxygens_on_Si": 0.54, "share_of_its_oxygens_on_Hf": 0.5}}, "Si_O_Si_bridges": 47, "oxygens_on_one_Si": 2, "O_O_bonds": 0}, "structure_from_the_learned_potentials": {"cell_angstrom": [10.5, 10.5, 29.0], "elements": "Si O O O O O O O O O Si O Si O O Si Si Si O O O O Si O O O O O Si O O Si O O O Si Si O O O O O O O O Si O Si O O Si Si Si O Si Si Si Si O O Si O O Si O O O Si O O Si O O O Hf Hf Hf O O Hf Hf O O O O Hf O O O Hf O O Hf O O O Hf O O Hf Hf Hf O Hf O O O O Hf O Hf O O O Hf Hf O O O O Hf O Hf O Hf O O O O Hf O O O O O O O Hf O O O O Hf Hf Cs Cs O O Cs Cs", "tags": "101111111000101100001001001001001111110001001000101111111000110011000111211211111111222211121212121221211221222221112122212122121222112111211222111111", "positions_angstrom": [[6.739, 4.246, 11.776], [1.604, 3.578, 8.839], [8.991, 1.42, 10.11], [1.434, 2.325, 11.198], [7.503, 5.594, 12.323], [7.996, 9.572, 9.886], [7.399, 0.426, 12.022], [6.049, 4.717, 10.375], [5.449, 9.567, 10.851], [5.848, 6.997, 9.202], [1.526, 3.075, 7.306], [8.261, 9.441, 5.575], [8.525, 1.584, 11.67], [1.726, 1.472, 7.241], [9.705, 6.986, 12.099], [0.283, 8.202, 11.933], [8.939, 3.014, 6.221], [4.393, 4.19, 7.248], [9.164, 0.213, 7.698], [5.529, 4.785, 6.19], [3.508, 0.798, 10.736], [5.599, 0.946, 6.404], [9.341, 0.075, 6.08], [10.234, 9.242, 13.017], [7.541, 5.536, 7.759], [2.897, 3.779, 6.643], [3.478, 2.184, 12.978], [0.413, 10.182, 5.819], [8.28, 0.438, 9.019], [1.702, 7.381, 12.051], [4.138, 5.215, 8.481], [7.196, 8.347, 6.207], [1.383, 4.995, 10.978], [7.336, 8.204, 11.996], [0.368, 8.981, 10.49], [0.195, 0.241, 13.491], [1.572, 8.629, 9.438], [5.538, 3.807, 12.743], [1.435, 9.415, 8.059], [3.192, 10.084, 6.17], [8.231, 4.339, 5.518], [9.72, 1.37, 12.737], [5.116, 2.912, 7.944], [6.744, 0.899, 8.733], [8.326, 6.693, 9.99], [7.1, 5.345, 6.2], [7.702, 2.66, 7.245], [7.386, 6.855, 8.703], [3.003, 8.926, 10.131], [7.171, 6.848, 5.52], [2.004, 3.612, 10.393], [4.944, 5.755, 9.752], [2.548, 1.361, 11.93], [7.855, 3.068, 11.76], [4.162, 10.023, 9.983], [8.19, 6.865, 11.586], [7.026, 9.586, 11.175], [1.708, 10.411, 6.802], [7.702, 8.119, 7.737], [9.097, 1.572, 5.429], [3.902, 3.723, 12.542], [3.142, 4.833, 13.322], [4.488, 10.1, 8.399], [6.295, 1.896, 7.542], [1.616, 7.005, 9.396], [1.692, 0.324, 12.81], [5.653, 8.899, 6.225], [4.717, 10.113, 6.79], [10.487, 3.394, 6.732], [3.574, 3.66, 10.873], [2.175, 6.395, 10.817], [3.814, 6.319, 10.787], [4.724, 6.002, 23.57], [2.219, 9.384, 17.871], [5.332, 6.167, 18.079], [6.163, 9.505, 22.044], [10.395, 2.546, 18.168], [1.942, 6.863, 17.646], [6.451, 4.479, 17.873], [8.12, 0.525, 19.277], [2.366, 7.828, 19.423], [4.692, 9.452, 16.301], [6.722, 7.807, 17.872], [9.068, 6.17, 19.376], [2.283, 6.004, 23.519], [0.913, 2.504, 22.038], [9.975, 9.504, 23.57], [5.048, 0.755, 21.752], [10.067, 7.929, 17.228], [2.375, 0.741, 19.281], [9.343, 4.342, 17.658], [10.297, 7.754, 21.756], [5.445, 9.611, 18.177], [5.05, 7.753, 21.757], [6.54, 6.06, 19.942], [10.299, 4.255, 21.754], [0.532, 9.749, 16.79], [2.283, 2.505, 23.512], [4.201, 7.939, 18.615], [8.829, 4.253, 23.147], [6.166, 2.504, 22.049], [7.888, 4.482, 19.186], [9.975, 6.004, 23.57], [7.898, 7.833, 19.516], [4.15, 0.027, 19.264], [5.049, 4.253, 21.756], [2.324, 0.752, 21.556], [1.285, 4.2, 17.827], [0.914, 6.005, 22.044], [2.283, 9.508, 23.517], [3.577, 4.252, 23.144], [7.534, 2.507, 23.526], [7.577, 4.25, 21.563], [1.415, 1.255, 17.531], [2.502, 4.153, 19.44], [0.114, 6.057, 18.032], [7.576, 0.76, 21.563], [0.918, 2.463, 19.902], [7.576, 7.754, 21.562], [4.724, 9.503, 23.568], [3.577, 0.752, 23.142], [9.515, 0.717, 17.751], [6.163, 6.003, 22.046], [6.784, 0.554, 17.835], [3.578, 7.752, 23.146], [7.533, 9.508, 23.517], [9.11, 9.348, 19.563], [2.327, 4.256, 21.558], [1.343, 9.497, 20.042], [8.828, 7.754, 23.146], [9.977, 2.503, 23.567], [10.297, 0.754, 21.752], [4.45, 6.487, 16.307], [1.697, 8.739, 15.429], [4.724, 2.502, 23.571], [8.594, 2.557, 19.446], [0.004, 0.362, 15.055], [3.213, 8.108, 16.52], [7.534, 6.005, 23.519], [6.561, 9.473, 19.968], [1.135, 6.111, 19.887], [2.326, 7.754, 21.562], [0.914, 9.504, 22.042], [8.829, 0.754, 23.147], [4.512, 2.511, 16.366], [4.549, 7.37, 13.462], [3.858, 5.51, 19.242], [3.468, 2.524, 19.197], [0.416, 4.682, 14.11], [7.689, 9.296, 15.373]]}, "structure_after_r2SCAN": {"cell_angstrom": [10.5, 10.5, 29.0], "elements": "Si O O O O O O O O O Si O Si O O Si Si Si O O O O Si O O O O O Si O O Si O O O Si Si O O O O O O O O Si O Si O O Si Si Si O Si Si Si Si O O Si O O Si O O O Si O O Si O O O Hf Hf Hf O O Hf Hf O O O O Hf O O O Hf O O Hf O O O Hf O O Hf Hf Hf O Hf O O O O Hf O Hf O O O Hf Hf O O O O Hf O Hf O Hf O O O O Hf O O O O O O O Hf O O O O Hf Hf Cs Cs O O Cs Cs", "tags": "101111111000101100001001001001001111110001001000101111111000110011000111211211111111222211121212121221211221222221112122212122121222112111211222111111", "positions_angstrom": [[6.793, 4.281, 11.742], [1.604, 3.578, 8.839], [9.002, 1.461, 10.04], [1.494, 2.371, 11.163], [7.55, 5.627, 12.285], [8.017, 9.576, 9.874], [7.425, 0.473, 11.972], [6.071, 4.737, 10.349], [5.478, 9.581, 10.834], [5.848, 6.997, 9.202], [1.526, 3.075, 7.306], [8.261, 9.441, 5.575], [8.566, 1.618, 11.611], [1.726, 1.472, 7.241], [9.733, 7.098, 12.105], [0.333, 8.292, 12.025], [8.939, 3.014, 6.221], [4.393, 4.19, 7.248], [9.164, 0.213, 7.698], [5.529, 4.785, 6.19], [3.601, 0.886, 10.696], [5.599, 0.946, 6.404], [9.341, 0.075, 6.08], [10.365, 9.307, 13.182], [7.541, 5.536, 7.759], [2.897, 3.779, 6.643], [3.512, 2.261, 12.944], [0.413, 10.182, 5.819], [8.28, 0.438, 9.019], [1.743, 7.449, 12.097], [4.138, 5.215, 8.481], [7.196, 8.347, 6.207], [1.406, 5.045, 10.972], [7.356, 8.235, 11.988], [0.394, 9.083, 10.573], [0.31, 0.367, 13.485], [1.563, 8.701, 9.491], [5.596, 3.842, 12.712], [1.435, 9.415, 8.059], [3.192, 10.084, 6.17], [8.231, 4.339, 5.518], [9.798, 1.364, 12.594], [5.116, 2.912, 7.944], [6.744, 0.899, 8.733], [8.346, 6.727, 9.978], [7.1, 5.345, 6.2], [7.702, 2.66, 7.245], [7.386, 6.855, 8.703], [3.0, 9.01, 10.16], [7.171, 6.848, 5.52], [2.034, 3.675, 10.389], [4.937, 5.764, 9.762], [2.619, 1.422, 11.887], [7.894, 3.097, 11.696], [4.191, 10.06, 9.991], [8.238, 6.912, 11.583], [7.05, 9.609, 11.17], [1.708, 10.411, 6.802], [7.702, 8.119, 7.737], [9.097, 1.572, 5.429], [3.962, 3.782, 12.515], [3.23, 4.909, 13.296], [4.488, 10.1, 8.399], [6.295, 1.896, 7.542], [1.601, 7.081, 9.454], [1.766, 0.363, 12.725], [5.653, 8.899, 6.225], [4.717, 10.113, 6.79], [10.487, 3.394, 6.732], [3.614, 3.74, 10.843], [2.183, 6.456, 10.865], [3.82, 6.374, 10.774], [5.058, 6.986, 23.559], [2.497, 10.359, 17.847], [5.648, 7.15, 18.085], [6.497, 10.489, 22.033], [10.68, 3.515, 18.209], [2.24, 7.853, 17.625], [6.777, 5.468, 17.847], [8.423, 1.487, 19.293], [2.669, 8.811, 19.41], [5.001, 10.46, 16.315], [7.038, 8.776, 17.873], [9.387, 7.132, 19.353], [2.616, 6.988, 23.508], [1.247, 3.488, 22.027], [10.309, 10.487, 23.559], [5.382, 1.738, 21.741], [10.328, 8.879, 17.244], [2.679, 1.717, 19.249], [9.639, 5.291, 17.651], [10.631, 8.738, 21.745], [5.767, 10.575, 18.189], [5.383, 8.737, 21.746], [6.858, 7.041, 19.918], [10.632, 5.238, 21.743], [0.76, 10.65, 16.836], [2.616, 3.488, 23.501], [4.504, 8.913, 18.604], [9.163, 5.236, 23.136], [6.5, 3.487, 22.038], [8.193, 5.463, 19.192], [10.309, 6.987, 23.559], [8.235, 8.801, 19.519], [4.448, 1.002, 19.232], [5.382, 5.236, 21.745], [2.658, 1.735, 21.546], [1.582, 5.159, 17.814], [1.248, 6.988, 22.033], [2.617, 10.491, 23.506], [3.91, 5.235, 23.134], [7.868, 3.49, 23.515], [7.91, 5.233, 21.552], [1.696, 2.255, 17.47], [2.819, 5.12, 19.433], [0.44, 6.998, 18.021], [7.91, 1.743, 21.552], [1.244, 3.432, 19.891], [7.909, 8.737, 21.551], [5.058, 10.487, 23.557], [3.91, 1.736, 23.131], [9.826, 1.684, 17.744], [6.497, 6.986, 22.035], [7.095, 1.534, 17.84], [3.912, 8.736, 23.135], [7.867, 10.491, 23.506], [9.438, 10.322, 19.547], [2.66, 5.239, 21.547], [1.654, 10.483, 20.018], [9.162, 8.737, 23.135], [10.311, 3.486, 23.556], [10.631, 1.737, 21.741], [4.778, 7.481, 16.29], [2.002, 9.711, 15.413], [5.058, 3.485, 23.56], [8.887, 3.525, 19.441], [0.068, 0.893, 14.96], [3.522, 9.116, 16.498], [7.868, 6.988, 23.508], [6.895, 10.452, 19.951], [1.458, 7.079, 19.863], [2.66, 8.737, 21.551], [1.247, 10.488, 22.031], [9.163, 1.737, 23.136], [5.07, 3.348, 16.485], [4.664, 7.379, 13.514], [4.173, 6.461, 19.206], [3.777, 3.501, 19.144], [0.91, 4.047, 14.712], [7.811, 9.826, 15.306]]}, "run_times": ["melt and quench of 2 cells with the learned potential PET-MAD, 64 runs (150 atoms): 2,106 to 4,467 s each on 4 vCPUs (AMD EPYC, Intel Xeon).", "r²SCAN relaxation, 127 runs (150 atoms): 109 to 1,030 s each on 16 vCPUs (AMD EPYC, Intel Xeon).", "HSE06 single point, 4 runs (150 atoms): 405 to 669 s each on 16 vCPUs (AMD EPYC, Intel Xeon)."]}